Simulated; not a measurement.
{"formula": "ScHfRhCu", "space_group": "F-43m", "property": "Bader charges", "method": {"name": "r²SCAN, with Bader's analysis of the density", "program": "our DFT code", "known_error": "In our tests on over 100 crystals, our DFT code's and VASP's mean charges of an element differed by 0.01 e in the median, and by about 0.3 e at most, in perchlorates, where our DFT code's match a calculation with all the electrons."}, "notes": ["A Bader charge is not an oxidation state: in a salt it's usually smaller, and in an alloy it also counts how the atoms share the space.", "Our own script averages the atoms' charges, and gives any maximum of the density on a bond between two like atoms of a non-metal or metalloid to those atoms.", "Electrons between the atoms, as in an electride, count as an atom's unless the density has a maximum there.", "The values leave out spin–orbit coupling."], "structure": {"cell": {"a": 6.469}, "sites": [["Sc", "4a", 0, 0, 0], ["Hf", "4b", 0.5, 0.5, 0.5], ["Rh", "4c", 0.25, 0.25, 0.25], ["Cu", "4d", 0.75, 0.75, 0.75]], "relaxed_in": "r²SCAN", "starting_structure": "a calculated one from the Alexandria database"}, "values": {"mean_charges_e": {"Sc": 1.56, "Hf": 1.5, "Rh": -2.03, "Cu": -1.04}, "mean_basin_volumes_Å3": {"Sc": 10.4, "Hf": 14.6, "Rh": 24.7, "Cu": 17.9}}, "ground_state": {"method": "r²SCAN", "program": "our DFT code", "energy_above_hull_meV_per_atom": 50, "magnetic_order": "none"}, "run_times": {"this_property": ["Our DFT code, r²SCAN single point with Bader charges (4 atoms, 15×15×15 k-mesh): 17 s on 4 vCPUs (AMD EPYC)."]}}